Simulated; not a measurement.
{"formula": "TiNiPt6", "space_group": "P4/mmm", "property": "plasma frequency and Fermi velocity", "method": {"name": "r²SCAN", "program": "The DFT code and BoltzTraP2 26.3.1", "known_error": "In our tests on 28 metals, its plasma frequencies missed the measured ones by 13% in the median and were mostly too high, most of all in the magnets Fe and FeSn, at 1.7 and 2.6 times the measured."}, "notes": ["BoltzTraP2 interpolated the bands from 1485 irreducible k-points. The sums over the Fermi surface are at 300 K, without spin–orbit coupling. The plasma frequency is Drude's, unscreened. All electrons are taken to have one mean free path λ, which isn't calculated. Correlations that make electrons heavier are left out.", "These are the figures of the magnetic order that is given, and can change much with that order.", "The remaining notes are on the crystal's structure and ground state.", "A non-collinear magnetic order, of which none was calculated, may be lower.", "r²SCAN can give a metal moments that are too large, or that the real one lacks, and can choose the wrong order."], "values": {"plasma_frequency_eV": 4.35, "rms_fermi_velocity_1e5_m_per_s": 3.32, "resistivity_times_mean_free_path_1e-16_ohm_m2": 9.62, "lowest_plasma_frequency_eV": 3.99, "highest_plasma_frequency_eV": 4.98, "resistivity_times_mean_free_path_along_best_axis_1e-16_ohm_m2": 7.22, "resistivity_times_mean_free_path_along_worst_axis_1e-16_ohm_m2": 11.5}, "structure": {"cell": {"a": 5.499, "c": 3.886}, "sites": [["Ti", "1a", 0, 0, 0], ["Ni", "1c", 0.5, 0.5, 0], ["Pt", "2f", 0, 0.5, 0], ["Pt", "4k", 0.249, 0.249, 0.5]], "relaxed_in": "r²SCAN", "starting_structure": "a calculated one from the Alexandria database"}, "ground_state": {"method": "r²SCAN", "program": "dft", "energy_above_hull_meV_per_atom": 0, "magnetic_order": "antiferromagnetic"}, "notes_on_the_results": {"notes": ["The plasma frequency is 3.99 eV in the ab plane and 4.98 along c, with a root mean square of 4.35. On their own k-mesh, these sums have 0.96 states per eV and atom at the Fermi level.", "The resistivity times λ is 11.5 × 10⁻¹⁶ Ω m² in the ab plane and 7.22 along c, with a harmonic mean of 9.62."]}, "run_times": {"this_property": ["r²SCAN single point with band energies, 14 runs (16 atoms, 400 k-points, spin-polarised): from 36 s (bands at 42 k-points) to 91 s (bands at 320 k-points) on 16 vCPUs (AMD EPYC), summing to 16 min.", "BoltzTraP2, band interpolation and Boltzmann transport, 5 runs (16 atoms, 20 bands): from 6 s (42 irreducible k-points) to 30 s (1,485 irreducible k-points) on 4 vCPUs (AMD EPYC), summing to 57 s.", "Together these used 4.4 vCPU-hours."]}}